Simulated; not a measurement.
{"material": "amorphous Sc₀.₉Zr₀.₁O₁.₅₅ on Si", "family": "amorphous insulators on silicon, germanium and other cubic channels", "design": {"channel": "Si", "host": "Sc", "guest": "Zr", "share": 0.1, "nitrogen": 0}, "what": "one cell of amorphous Sc₀.₉Zr₀.₁O₁.₅₅", "formula": "Sc36Zr4O62", "method": "Quenched from the melt with the learned potential PET-MAD, which also gave the vibrations, and relaxed with its cell in r²SCAN (our DFT code). The gap with vibrations is from one snapshot, so its difference from the gap at rest is noisy. A gap is at Γ. It passes over one filled level for every 20 anions, and up to as many empty ones that are spread over fewer than ten atoms. Our DFT code is version 0.2.0, and VASP is version 6.6.1, in our patched build r10. PET-MAD gives forces in two ways, as the gradient of its energy and by a quicker direct prediction, which needn't agree with it. This cell was quenched with the gradient, and the glasses in the method's own check against measurements with the direct forces. The optical permittivity is from r²SCAN in VASP.", "check_against_measurements": {"summary": "This method failed its check, against internal photoemission from one group on 12 channels and photoemission from seven groups on silicon. Between channels, a change in the insulator's conduction edge over the channel's valence edge was 0.68 eV off (root mean square), where 0.5 was allowed and predicting no change gives 0.70. A change of insulator was 0.69 eV off for electrons, against 0.64, and 0.87 for holes, against 0.92. Without silica, both were about twice as far off as predicting no change. Against internal photoemission, the conduction edges of insulators other than silica lay 0.5 eV too low on silicon, on average, and 0.5 eV too high on germanium. Barriers for holes were 0.7 eV too high on average, and Al₂O₃'s and HfO₂'s on silicon 0.9 to 2.3 eV too high. Nine of the alloy channels weren't compared, SiGe among them. The channel's gap, which the barrier for electrons subtracts, is unchecked, as are the density, the permittivity and the bonds.", "properties": {}}, "caveats": ["By our own rule, a cell is partly crystallised if its cations' strongest Bragg peak is over half a perfect crystal's. Glassy ones have 0.15 to 0.4 of it, and some lie between.", "The hybrid's gaps of these glasses can miss those of real films by about 2 eV either way. Silica's is 9.9 eV against a measured 8.9 (Afanas'ev and Stesmans, 2000)."], "quench_ps": 13.8, "partly_crystallised": false, "density_g_cm3": 3.849, "optical_permittivity_zz": 4.238, "gap_ev": {"r2scan": 4.005, "hse06": 5.157, "dielectric_dependent_pbe0": 5.782, "dielectric_dependent_pbe0_with_vibrations": 5.6}, "cations": {"Sc": {"anions_around": 5.889, "median_bond_angstrom": 2.11}, "Zr": {"anions_around": 6.75, "median_bond_angstrom": 2.167}}, "largest_force_left_ev_angstrom": 0.036, "structure_from_learned_potential": {"lattice_angstrom": [[10.883, 0.0, 0.0], [0.0, 10.883, 0.0], [0.0, 0.0, 10.883]], "sites_fractional": [["Sc", 0.6124, 0.0906, 0.2771], ["O", 0.1271, 0.5983, 0.7748], ["Sc", 0.9608, 0.9915, 0.7166], ["Zr", 0.993, 0.5247, 0.1428], ["Sc", 0.2976, 0.9163, 0.1554], ["O", 0.7858, 0.4713, 0.5444], ["O", 0.3111, 0.45, 0.8774], ["Sc", 0.0335, 0.8093, 0.0116], ["O", 0.4025, 0.9691, 0.0028], ["O", 0.7729, 0.643, 0.7411], ["O", 0.0873, 0.1163, 0.7841], ["Sc", 0.947, 0.6677, 0.7815], ["O", 0.3885, 0.5076, 0.3629], ["O", 0.0049, 0.8465, 0.8277], ["O", 0.3768, 0.2671, 0.1606], ["Sc", 0.658, 0.4921, 0.6934], ["Sc", 0.391, 0.9175, 0.6084], ["Sc", 0.8195, 0.8365, 0.2476], ["Sc", 0.6547, 0.939, 0.5281], ["Sc", 0.1972, 0.419, 0.7351], ["O", 0.7424, 0.2795, 0.664], ["Sc", 0.7784, 0.0345, 0.9912], ["O", 0.5347, 0.4137, 0.5711], ["O", 0.1177, 0.1889, 0.027], ["Sc", 0.4769, 0.5244, 0.9504], ["O", 0.4898, 0.2505, 0.3828], ["O", 0.8513, 0.0987, 0.8276], ["O", 0.2762, 0.2747, 0.658], ["Zr", 0.6483, 0.2911, 0.4901], ["Sc", 0.2494, 0.3328, 0.0398], ["O", 0.3435, 0.1988, 0.9335], ["Sc", 0.9855, 0.2309, 0.9056], ["Sc", 0.5025, 0.3968, 0.2423], ["Sc", 0.6856, 0.1161, 0.7309], ["O", 0.8512, 0.2028, 0.0507], ["Zr", 0.4789, 0.14, 0.0437], ["O", 0.3022, 0.7501, 0.6131], ["Sc", 0.9203, 0.0912, 0.4381], ["Sc", 0.0425, 0.064, 0.1676], ["O", 0.5979, 0.113, 0.5552], ["Sc", 0.2269, 0.0585, 0.9031], ["O", 0.0068, 0.3643, 0.781], ["O", 0.8124, 0.0032, 0.5994], ["Sc", 0.0701, 0.35, 0.3812], ["O", 0.569, 0.9152, 0.6929], ["O", 0.114, 0.6724, 0.1222], ["O", 0.1414, 0.4591, 0.2485], ["O", 0.903, 0.9261, 0.0894], ["Sc", 0.4468, 0.6292, 0.5333], ["Sc", 0.0262, 0.8262, 0.448], ["O", 0.6189, 0.1661, 0.9093], ["O", 0.7581, 0.1753, 0.3693], ["O", 0.5648, 0.6875, 0.9384], ["O", 0.915, 0.6553, 0.9686], ["O", 0.3803, 0.7641, 0.2159], ["Sc", 0.5611, 0.856, 0.0262], ["O", 0.6754, 0.9253, 0.3417], ["O", 0.6774, 0.4032, 0.3301], ["O", 0.197, 0.0311, 0.2607], ["Sc", 0.2635, 0.6045, 0.2514], ["Sc", 0.8187, 0.2964, 0.23], ["O", 0.5888, 0.4824, 0.0917], ["O", 0.9825, 0.2042, 0.2833], ["O", 0.6557, 0.7635, 0.1561], ["O", 0.001, 0.226, 0.5335], ["O", 0.4932, 0.824, 0.4802], ["O", 0.5375, 0.6324, 0.6869], ["O", 0.6189, 0.2454, 0.152], ["Sc", 0.156, 0.6182, 0.5524], ["O", 0.9129, 0.441, 0.3071], ["Sc", 0.5406, 0.7816, 0.3084], ["Sc", 0.3616, 0.36, 0.5106], ["O", 0.6363, 0.013, 0.1073], ["Sc", 0.3275, 0.1356, 0.3384], ["O", 0.3015, 0.5106, 0.5973], ["Sc", 0.922, 0.3608, 0.624], ["O", 0.4422, 0.0297, 0.2327], ["O", 0.9539, 0.9509, 0.3198], ["O", 0.6191, 0.433, 0.8616], ["Sc", 0.6941, 0.3304, 0.996], ["O", 0.8473, 0.6475, 0.2043], ["O", 0.2665, 0.9666, 0.7416], ["Sc", 0.7348, 0.6146, 0.0558], ["O", 0.2273, 0.265, 0.4197], ["O", 0.0568, 0.4625, 0.5395], ["O", 0.2296, 0.763, 0.9249], ["O", 0.1539, 0.7017, 0.389], ["Zr", 0.7816, 0.5706, 0.3861], ["O", 0.6937, 0.8902, 0.9047], ["O", 0.0333, 0.7447, 0.6169], ["Sc", 0.6363, 0.7616, 0.779], ["O", 0.1467, 0.9533, 0.0446], ["O", 0.8253, 0.4391, 0.0754], ["Sc", 0.1873, 0.7949, 0.7545], ["O", 0.3365, 0.5262, 0.0896], ["O", 0.0908, 0.4397, 0.0074], ["O", 0.3207, 0.048, 0.5027], ["Sc", 0.2029, 0.5882, 0.9603], ["O", 0.858, 0.7435, 0.4167], ["O", 0.0522, 0.9906, 0.5486], ["Sc", 0.1822, 0.1302, 0.5973], ["O", 0.6096, 0.6353, 0.3965]]}, "structure_after_r2scan": {"lattice_angstrom": [[10.864, -0.129, 0.174], [-0.129, 10.774, 0.098], [0.174, 0.098, 10.973]], "sites_fractional": [["Sc", 0.6103, 0.0867, 0.2772], ["O", 0.129, 0.6001, 0.771], ["Sc", 0.958, 0.9973, 0.7171], ["Zr", 0.9947, 0.5246, 0.1415], ["Sc", 0.2953, 0.9151, 0.1591], ["O", 0.7877, 0.4703, 0.5434], ["O", 0.3116, 0.4517, 0.8738], ["Sc", 0.0359, 0.8104, 0.0059], ["O", 0.4047, 0.9659, 0.0066], ["O", 0.7738, 0.6423, 0.74], ["O", 0.0881, 0.1191, 0.7855], ["Sc", 0.9472, 0.6647, 0.7812], ["O", 0.3865, 0.5024, 0.3529], ["O", 0.0011, 0.8485, 0.8231], ["O", 0.3742, 0.2684, 0.1652], ["Sc", 0.6582, 0.4888, 0.6918], ["Sc", 0.3967, 0.9271, 0.6082], ["Sc", 0.8214, 0.8353, 0.2485], ["Sc", 0.6576, 0.9366, 0.528], ["Sc", 0.1983, 0.4211, 0.7357], ["O", 0.734, 0.2769, 0.6625], ["Sc", 0.7785, 0.0331, 0.9929], ["O", 0.5341, 0.4159, 0.5686], ["O", 0.1161, 0.1906, 0.0253], ["Sc", 0.4801, 0.5198, 0.945], ["O", 0.4871, 0.2489, 0.386], ["O", 0.8494, 0.1041, 0.8264], ["O", 0.276, 0.2771, 0.6572], ["Zr", 0.6446, 0.2869, 0.4917], ["Sc", 0.2473, 0.3362, 0.0462], ["O", 0.3456, 0.2018, 0.9411], ["Sc", 0.9862, 0.2334, 0.9053], ["Sc", 0.506, 0.3923, 0.2434], ["Sc", 0.6815, 0.1084, 0.7346], ["O", 0.8496, 0.2044, 0.0498], ["Zr", 0.4781, 0.1381, 0.048], ["O", 0.3044, 0.7555, 0.6129], ["Sc", 0.9181, 0.0907, 0.4383], ["Sc", 0.0428, 0.0628, 0.1681], ["O", 0.5913, 0.107, 0.5574], ["Sc", 0.2278, 0.0628, 0.9027], ["O", 0.0027, 0.3687, 0.779], ["O", 0.8105, 0.0049, 0.602], ["Sc", 0.0695, 0.3494, 0.3801], ["O", 0.5729, 0.9133, 0.6958], ["O", 0.1155, 0.6742, 0.1191], ["O", 0.1449, 0.4509, 0.237], ["O", 0.9046, 0.928, 0.0892], ["Sc", 0.451, 0.635, 0.5468], ["Sc", 0.0278, 0.8269, 0.4463], ["O", 0.6194, 0.1643, 0.9144], ["O", 0.755, 0.1723, 0.3708], ["O", 0.5683, 0.6851, 0.9445], ["O", 0.9141, 0.6556, 0.9684], ["O", 0.3877, 0.7644, 0.2109], ["Sc", 0.5586, 0.8512, 0.0333], ["O", 0.6767, 0.9225, 0.3415], ["O", 0.6784, 0.403, 0.3295], ["O", 0.1944, 0.0307, 0.2615], ["Sc", 0.2676, 0.6012, 0.246], ["Sc", 0.8195, 0.2955, 0.2301], ["O", 0.5876, 0.4763, 0.0877], ["O", 0.9819, 0.2046, 0.2826], ["O", 0.6575, 0.7595, 0.1597], ["O", 0.9943, 0.2253, 0.5331], ["O", 0.4969, 0.8256, 0.4839], ["O", 0.5349, 0.6287, 0.6998], ["O", 0.6185, 0.2421, 0.1557], ["Sc", 0.1577, 0.62, 0.5495], ["O", 0.9155, 0.4403, 0.3078], ["Sc", 0.5417, 0.7774, 0.3121], ["Sc", 0.3616, 0.3633, 0.5065], ["O", 0.6355, 0.0086, 0.1107], ["Sc", 0.3241, 0.139, 0.3354], ["O", 0.303, 0.5143, 0.5944], ["Sc", 0.9202, 0.36, 0.6237], ["O", 0.4389, 0.0313, 0.2328], ["O", 0.9543, 0.9516, 0.3197], ["O", 0.6245, 0.4295, 0.8614], ["Sc", 0.6956, 0.3295, 0.9978], ["O", 0.8489, 0.6473, 0.2054], ["O", 0.2691, 0.9748, 0.7389], ["Sc", 0.7366, 0.6134, 0.0601], ["O", 0.2235, 0.2628, 0.4252], ["O", 0.0584, 0.462, 0.5351], ["O", 0.2172, 0.7706, 0.917], ["O", 0.1563, 0.7024, 0.385], ["Zr", 0.7822, 0.5683, 0.3855], ["O", 0.6922, 0.8926, 0.9058], ["O", 0.0345, 0.7433, 0.6144], ["Sc", 0.6388, 0.7608, 0.7845], ["O", 0.1496, 0.955, 0.0473], ["O", 0.825, 0.439, 0.0807], ["Sc", 0.1832, 0.8018, 0.7462], ["O", 0.3352, 0.531, 0.0806], ["O", 0.0894, 0.4414, 0.003], ["O", 0.3199, 0.0483, 0.499], ["Sc", 0.2054, 0.5915, 0.9542], ["O", 0.8591, 0.7432, 0.417], ["O", 0.0509, 0.9912, 0.5482], ["Sc", 0.1842, 0.1316, 0.5941], ["O", 0.6105, 0.6349, 0.4045]]}, "run_times": ["r²SCAN and HSE06 on the channel's crystal in our DFT code (8 atoms): 26 s on 16 vCPUs (Intel Xeon).", "melt and quench of the insulator on the channel with PET-MAD, 10 runs (224 atoms): 572 to 1,196 s each on 16 vCPUs (AMD EPYC, Intel Xeon).", "r²SCAN relaxation of the stack in our DFT code, 10 runs (224 atoms): 102 to 228 s each on 16 vCPUs (AMD EPYC, Intel Xeon).", "melt, quench and vibrations of the glass with PET-MAD, on its energy's gradient, 6 runs (102 atoms): 2,835 to 3,327 s each on 4 vCPUs (AMD EPYC).", "r²SCAN relaxation of the glass in our DFT code, 6 runs (102 atoms): 79 to 308 s each on 16 vCPUs (AMD EPYC, Intel Xeon).", "levels of the glass in our DFT code, once with HSE06 and twice with dielectric-dependent PBE0, 6 runs (102 atoms): 194 to 347 s each on 16 vCPUs (AMD EPYC, Intel Xeon)."]}